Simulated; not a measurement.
{"formula": "AgMgGe2O6", "space_group": "C2/c", "property": "altermagnetism and spin splitting", "method": {"name": "r²SCAN", "program": "dft", "known_error": "Its classing of a given order agreed with a second analysis for all 137 antiferromagnets in our tests, so it is as sure as the calculated order and structure."}, "notes": ["The remaining notes are on the crystal's structure and ground state.", "r²SCAN can choose the wrong magnetic order, or give one to a crystal that really has none."], "caution": "The crystal's structure or ground state is in some doubt; see the notes after the results.", "structure": {"cell": {"a": 9.822, "b": 9.718, "c": 5.148, "beta": 101.56}, "sites": [["Ag", "4e", 0, 0.0961, 0.25], ["Mg", "4e", 0, 0.7248, 0.25], ["Ge", "8f", 0.1983, 0.4093, 0.2954], ["O", "8f", 0.1141, 0.279, 0.1097], ["O", "8f", 0.1203, 0.1099, 0.6416], ["O", "8f", 0.1485, 0.4336, 0.6102]], "relaxed_in": "r²SCAN", "starting_structure": "a calculated one from the Alexandria database"}, "values": {"is_altermagnet": false, "largest_spin_moment_within_a_sphere_μB": 0.46}, "ground_state": {"method": "r²SCAN", "program": "dft", "energy_above_hull_meV_per_atom": 85, "magnetic_order": "antiferromagnetic"}, "notes_on_the_results": {"notes": ["In the calculated order, spins are parallel out to 5.15 Å, and opposed in all of the Ag–Ag pairs at 5.88 Å and in all at 6.69 Å. The real crystal's pattern can be another.", "It isn't an altermagnet, since a translation takes one spin's atoms to the other's, which makes the two spins' bands the same at every k-point. None of the orders that were searched is one.", "The remaining notes are on the crystal's structure and ground state.", "Without a U, the gap in r²SCAN of a compound with moments on an open d shell can be several times too narrow."]}}